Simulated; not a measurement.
{"property": "energy of a planar fault", "host": "ZnS", "host_structure": "wurtzite", "fault": "inversion domain boundary of the type IDB* on (1 1 -2 0)", "series": ["The inversion domain boundary of the type IDB* on (1 1 -2 0) in wurtzite crystals", "Planar faults in wurtzite ZnS"], "definition": "The energy is the excess over the perfect crystal, for each unit of the fault's area. The two elements change places across the boundary, and one side is shifted by c/2, so that as built no like atoms bond. As it relaxed, its two sides moved 0.3 Å sideways from the ideal structure's.", "method": "r²SCAN, with plane waves and PAW, in a periodic cell of 128 atoms with no vacuum, and two boundaries in its 61 Å. The learned potential PET-MAD relaxed 4 shaken starts, and 4 in cells doubled in the plane. r²SCAN relaxed the ideal structure, the potential's lowest and a shake of the best, with the atoms and the cell's third vector free. No atom was added or removed. The plane waves faded out smoothly about a cutoff of 360 eV, with Gaussian smearing of 0.01 eV, and energies are taken to zero width. It was relaxed on 5×4×1 k-points, and its energy is on 8×7×1. The DFT code's search for lower electronic states ran on each final structure, and included magnetic ones. HSE06, PBEsol and LDA repeated it as single points on r²SCAN's structures, at 300, 300 and 300 eV. The structures were scaled by 0.994 for PBEsol and 0.983 for LDA, which brings the pure host to that functional's own volume. HSE06 took the coarser mesh, and its energies add r²SCAN's change from that to the finer one. TASK gave band edges alone. There is no spin–orbit coupling, and no vibration or temperature. Neighbours are listed out to 2.85 Å, or to 1.22 times the nearest one's distance if that is more.", "known_errors": "Boundaries of this sort haven't been checked against measurements. Cells half as long again moved 14 faults' energies by 1.2 mJ/m² (0.5%) on average, and at most by 9 (2.5%). A search with about three times the starts changed none of 19 boundaries drawn at random.", "fault_energy_mJ_per_m2": {"r2SCAN": 182, "HSE06": 172, "PBEsol": 184, "LDA": 211}, "agreement": "The methods agree on the sign. They span 39, or 21% of their mean size.", "band_edges": {"about": "These are one-electron levels of the repeated cell, with no exciton. Each shift is from the perfect crystal's edge, aligned by the atoms' potentials midway between faults, and a narrowing over the gap means that the bands overlap. r²SCAN looked for the edges at the crystal's valleys and along lines of the plane's zone, and the other functionals took its best k-points, which are in the cell's first two reciprocal vectors. A share is a level's within 4 Å of a fault's middle, where 25% of the atoms lie. A level that the fault binds weakly or repels depends on the faults' spacing. A shift away from the gap comes from the repetition, and a lone fault has none. Against 12 measured falls of an exciton's energy at stacking faults, HSE06's narrowing had a median error of 23% (0.03 eV). It was within 15% for six of seven faults in 4H-SiC and 78% too large for the (4,1) fault, and 31 to 52% too small in GaN, ZnO and GaAs. Other boundaries' levels weren't checked. Cells half as long again moved five narrowings by 0.02 eV (14%) on average, and more than doubled 3C-SiC's, which is polar.", "HSE06": {"perfect_gap_eV": 3.443, "narrowing_eV": -0.019, "last_filled_level": {"shift_eV": 0.0, "share_near_a_fault": 0.24, "k_in_the_plane": [0.0, 0.0]}, "first_empty_level": {"shift_eV": 0.018, "share_near_a_fault": 0.22, "k_in_the_plane": [0.0, 0.0]}}, "r2SCAN": {"perfect_gap_eV": 2.784, "narrowing_eV": -0.016, "last_filled_level": {"shift_eV": 0.002, "share_near_a_fault": 0.26, "k_in_the_plane": [0.0, 0.0]}, "first_empty_level": {"shift_eV": 0.018, "share_near_a_fault": 0.21, "k_in_the_plane": [0.0, 0.0]}}, "TASK": {"perfect_gap_eV": 4.0, "narrowing_eV": -0.021, "last_filled_level": {"shift_eV": 0.002, "share_near_a_fault": 0.26, "k_in_the_plane": [0.0, 0.0]}, "first_empty_level": {"shift_eV": 0.023, "share_near_a_fault": 0.21, "k_in_the_plane": [0.0, 0.0]}}, "agreement_on_the_narrowing": "The methods agree on the sign. They span 0.005, or 27% of their mean size."}, "at_the_fault_r2SCAN": {"energy_for_each_cell_of_the_plane_meV": 468.8, "area_of_that_cell_ang2": 41.19, "on_the_coarser_mesh_mJ_per_m2": 182, "expansion_along_the_normal_ang": 0.091, "nearest_inequivalent_atoms": [{"element": "Zn", "height_ang": -4.81, "neighbours_ang": "4 S at 2.335", "bader_charge_e": 0.98}, {"element": "S", "height_ang": -4.8, "neighbours_ang": "3 Zn at 2.335, 1 Zn at 2.339", "bader_charge_e": -0.98}, {"element": "S", "height_ang": -2.91, "neighbours_ang": "1 Zn at 2.317, 1 Zn at 2.326, 2 Zn at 2.334", "bader_charge_e": -0.97}, {"element": "Zn", "height_ang": -2.9, "neighbours_ang": "1 S at 2.321, 1 S at 2.326, 1 S at 2.332, 1 S at 2.339", "bader_charge_e": 0.98}, {"element": "Zn", "height_ang": -1.04, "neighbours_ang": "1 S at 2.300, 1 S at 2.317, 2 S at 2.358", "bader_charge_e": 0.98}, {"element": "S", "height_ang": -1.01, "neighbours_ang": "1 Zn at 2.300, 1 Zn at 2.321, 2 Zn at 2.358", "bader_charge_e": -0.99}]}, "starts_on_the_coarser_mesh_r2SCAN": [{"start": "the ideal structure", "atoms": 128, "energy_mJ_per_m2": 182, "sideways_move_from_the_ideal_ang": 0.26, "ended": "as the one given"}, {"start": "the potential's lowest", "atoms": 128, "energy_mJ_per_m2": 182, "sideways_move_from_the_ideal_ang": 0.25}, {"start": "a shake of the best", "atoms": 128, "energy_mJ_per_m2": 182, "sideways_move_from_the_ideal_ang": 0.26}], "perfect_crystal_r2SCAN": {"space_group": "P6_3mc (186)", "unstrained_cell_to_which_the_indices_refer": {"a_ang": 3.807, "b_ang": 3.807, "c_ang": 6.246, "alpha": 90.0, "beta": 90.0, "gamma": 120.0}, "bulk_modulus_at_fixed_shape_and_sites_GPa": 78, "unstrained_gap_eV": 2.78, "atoms": [{"element": "Zn", "neighbours_ang": "4 S at 2.335", "bader_charge_e": 0.98}, {"element": "S", "neighbours_ang": "4 Zn at 2.335", "bader_charge_e": -0.98}]}, "structure_r2SCAN": {"space_group": "Pbca (61)", "cell_ang": [[6.246, 0.0, 0.0], [0.0, 6.594, 0.0], [0.0, 0.0, 61.093]], "atoms_ang": ["Zn 6.106 1.099 0.861", "Zn 2.983 5.495 0.861", "S 3.768 1.099 0.861", "S 0.645 5.495 0.861", "Zn 6.106 4.396 2.764", "Zn 2.983 2.198 2.764", "S 3.768 4.396 2.764", "S 0.645 2.198 2.764", "Zn 6.106 1.099 4.668", "Zn 2.983 5.495 4.668", "S 3.769 1.099 4.668", "S 0.645 5.495 4.668", "Zn 6.106 4.395 6.571", "Zn 2.983 2.199 6.571", "S 3.768 4.397 6.572", "S 0.645 2.197 6.572", "Zn 6.107 1.098 8.476", "Zn 2.983 5.495 8.476", "S 3.769 1.100 8.474", "S 0.645 5.494 8.474", "Zn 6.104 4.391 10.374", "Zn 2.981 2.203 10.374", "S 3.768 4.400 10.382", "S 0.645 2.194 10.382", "Zn 6.107 1.086 12.286", "Zn 2.984 5.508 12.286", "S 3.774 1.102 12.276", "S 0.651 5.492 12.276", "Zn 6.114 4.357 14.138", "Zn 2.990 2.237 14.138", "S 3.754 4.406 14.177", "S 0.631 2.188 14.177", "S 3.260 1.109 16.188", "S 6.383 5.485 16.188", "Zn 0.901 1.060 16.228", "Zn 4.024 5.534 16.228", "S 3.240 4.399 18.089", "S 6.363 2.195 18.089", "Zn 0.908 4.383 18.079", "Zn 4.031 2.211 18.079", "S 3.247 1.103 19.984", "S 6.370 5.491 19.984", "Zn 0.910 1.094 19.991", "Zn 4.033 5.500 19.991", "S 3.246 4.397 21.891", "S 6.369 2.197 21.891", "Zn 0.908 4.395 21.889", "Zn 4.031 2.198 21.889", "S 3.246 1.100 23.793", "S 6.369 5.494 23.793", "Zn 0.908 1.098 23.794", "Zn 4.032 5.495 23.794", "S 3.246 4.396 25.697", "S 6.369 2.198 25.697", "Zn 0.908 4.396 25.697", "Zn 4.031 2.198 25.697", "S 3.246 1.099 27.601", "S 6.369 5.495 27.601", "Zn 0.908 1.099 27.601", "Zn 4.031 5.495 27.601", "S 3.246 4.396 29.504", "S 6.369 2.198 29.504", "Zn 0.908 4.396 29.504", "Zn 4.031 2.198 29.504", "S 3.246 1.099 31.408", "S 6.369 5.495 31.408", "Zn 0.908 1.099 31.408", "Zn 4.031 5.495 31.408", "S 3.246 4.396 33.311", "S 6.369 2.198 33.311", "Zn 0.908 4.396 33.311", "Zn 4.031 2.198 33.311", "S 3.246 1.099 35.215", "S 6.369 5.495 35.215", "Zn 0.908 1.099 35.215", "Zn 4.031 5.495 35.215", "S 3.246 4.397 37.118", "S 6.369 2.197 37.118", "Zn 0.908 4.395 37.118", "Zn 4.032 2.199 37.118", "S 3.246 1.100 39.021", "S 6.369 5.494 39.021", "Zn 0.908 1.098 39.023", "Zn 4.031 5.495 39.023", "S 3.247 4.400 40.928", "S 6.370 2.194 40.928", "Zn 0.910 4.391 40.921", "Zn 4.033 2.203 40.921", "S 3.240 1.102 42.822", "S 6.363 5.492 42.822", "Zn 0.908 1.086 42.832", "Zn 4.031 5.508 42.832", "S 3.260 4.406 44.723", "S 6.383 2.188 44.723", "Zn 0.901 4.357 44.684", "Zn 4.024 2.237 44.684", "Zn 6.114 1.060 46.774", "Zn 2.990 5.534 46.774", "S 3.754 1.109 46.735", "S 0.631 5.485 46.735", "Zn 6.107 4.383 48.626", "Zn 2.984 2.211 48.626", "S 3.774 4.399 48.636", "S 0.651 2.195 48.636", "Zn 6.104 1.094 50.537", "Zn 2.981 5.500 50.537", "S 3.768 1.103 50.530", "S 0.645 5.491 50.530", "Zn 6.107 4.395 52.436", "Zn 2.983 2.198 52.436", "S 3.769 4.397 52.437", "S 0.645 2.197 52.437", "Zn 6.106 1.098 54.341", "Zn 2.983 5.495 54.341", "S 3.768 1.100 54.340", "S 0.645 5.494 54.340", "Zn 6.106 4.396 56.244", "Zn 2.983 2.198 56.244", "S 3.769 4.396 56.244", "S 0.645 2.198 56.244", "Zn 6.106 1.099 58.147", "Zn 2.983 5.495 58.147", "S 3.768 1.099 58.147", "S 0.645 5.495 58.147", "Zn 6.106 4.396 60.051", "Zn 2.983 2.198 60.051", "S 3.768 4.396 60.051", "S 0.645 2.198 60.051"]}, "run_times": ["r²SCAN relaxation of the perfect crystal, in the DFT code (4 atoms): 10 s on 8 vCPUs (AMD EPYC).", "a search of a boundary's structures on the learned potential PET-MAD (128 atoms): 104 s on 16 vCPUs (AMD EPYC).", "r²SCAN relaxation of a fault, with single points of it and of the perfect crystal, in the DFT code (128 atoms): 1,157 s on 16 vCPUs (AMD EPYC).", "HSE06 single points on r²SCAN's structures, in the DFT code (128 atoms): 44 s on one H100.", "PBEsol search for the perfect crystal's volume, in the DFT code (4 atoms): 4 s on 8 vCPUs (AMD EPYC).", "PBEsol single points on r²SCAN's structures, in the DFT code, 2 runs (128 atoms): 109 to 347 s each on 16 vCPUs (AMD EPYC, Intel Xeon).", "LDA search for the perfect crystal's volume, in the DFT code (4 atoms): 4 s on 8 vCPUs (AMD EPYC).", "LDA single points on r²SCAN's structures, in the DFT code, 2 runs (128 atoms): 213 to 272 s each on 16 vCPUs (Intel Xeon).", "TASK single points on r²SCAN's structures, in the DFT code (128 atoms): 18 s on one H100.", "TASK single points on r²SCAN's structures, in the DFT code (128 atoms): 699 s on 16 vCPUs (AMD EPYC)."]}